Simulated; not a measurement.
{"formula": "ZrF4", "space_group": "P2_1/c", "property": "Seebeck coefficient against doping and temperature", "of": {"carriers": "electrons"}, "method": {"name": "Boltzmann equation at a constant relaxation time, on r²SCAN's bands with spin–orbit coupling", "program": "The DFT code and BoltzTraP2 26.3.1", "known_error": "In our only tests with gaps over 1 eV in r²SCAN, on three oxides and TiCoSb, whose gaps reach 2.2 eV, it fell short of all 14 measured coefficients, typically by a third."}, "notes": ["BoltzTraP2 interpolated the bands from 82 k-points that symmetry leaves distinct, and misses further points near the edges by about 2 meV.", "Each mass is that of one parabolic band with as many electrons and the same conductivity or Seebeck coefficient.", "The values without an axis are for grains of all orientations side by side. In so low a symmetry the axes are the conductivity's principal ones, which are found anew at each doping and temperature.", "While one sign of carrier conducts, the coefficient depends on how the relaxation time changes with energy, and not on its length. The second set of values has scattering in proportion to the density of states, which in doped crystals missed measurements by more, nearly always falling short, and sometimes had the wrong sign.", "Doping only moves the Fermi level in the static crystal's bands, which is crude at 10²¹ per cm³. Phonon drag and polarons are left out, and whether the crystal can be so doped or so heated isn't calculated.", "The remaining notes are on the crystal's structure and ground state.", "The measured crystal that matches it was made under high pressure, and may be only metastable at normal pressure.", "The gap of a halide in r²SCAN is typically 25 to 35% too narrow, by our tests."], "caution": "Some of these results are doubtful; see the notes after them.", "structure": {"cell": {"a": 5.589, "b": 5.602, "c": 7.98, "beta": 105.91}, "sites": [["Zr", "4e", 0.2117, 0.1666, 0.1698], ["F", "4e", 0.0053, 0.0399, 0.7086], ["F", "4e", 0.1414, 0.6578, 0.5213], ["F", "4e", 0.3131, 0.2405, 0.4522], ["F", "4e", 0.4827, 0.0423, 0.7348]], "relaxed_in": "r²SCAN", "starting_structure": "a measured one from the Crystallography Open Database"}, "values": {"net_doping_per_cm3": [1e+18, 1e+19, 1e+20, 1e+21], "seebeck_coefficient_microvolt_per_K": {"300 K": [-635, -438, -245, -89], "600 K": [-726, -528, -332, -149], "900 K": [-770, -571, -373, -180]}, "seebeck_coefficient_with_scattering_by_density_of_states_microvolt_per_K": {"300 K": [-579, -382, -194, -56], "600 K": [-671, -473, -278, -101], "900 K": [-718, -520, -323, -133]}, "seebeck_coefficient_by_axis_microvolt_per_K": {"best conducting": {"300 K": [-639, -441, -248, -90], "600 K": [-729, -530, -334, -149], "900 K": [-770, -572, -374, -180]}, "second": {"300 K": [-644, -446, -253, -94], "600 K": [-733, -535, -338, -152], "900 K": [-774, -575, -377, -182]}, "third": {"300 K": [-608, -410, -216, -67], "600 K": [-698, -500, -304, -135], "900 K": [-754, -555, -358, -173]}}, "conductivity_over_relaxation_time_1e18_per_ohm_m_s": {"300 K": [0.0094, 0.094, 0.93, 8.4], "600 K": [0.0085, 0.085, 0.84, 7.8], "900 K": [0.0073, 0.073, 0.73, 6.7]}, "conductivity_over_relaxation_time_by_axis_1e18_per_ohm_m_s": {"best conducting": {"300 K": [0.013, 0.13, 1.3, 12], "600 K": [0.012, 0.12, 1.2, 11], "900 K": [0.01, 0.1, 1.0, 9.4]}, "second": {"300 K": [0.011, 0.11, 1.1, 11], "600 K": [0.01, 0.1, 1.0, 9.9], "900 K": [0.0092, 0.092, 0.92, 8.6]}, "third": {"300 K": [0.0047, 0.047, 0.45, 2.7], "600 K": [0.0033, 0.033, 0.32, 2.6], "900 K": [0.0026, 0.026, 0.26, 2.2]}}, "fermi_level_above_the_conduction_band_bottom_eV": {"300 K": [-0.13, -0.07, 0.0, 0.11], "600 K": [-0.31, -0.19, -0.07, 0.08], "900 K": [-0.52, -0.34, -0.16, 0.04]}, "conductivity_mass_in_electron_masses": {"300 K": [3.0, 3.0, 3.0, 3.3], "600 K": [3.3, 3.3, 3.4, 3.6], "900 K": [3.8, 3.8, 3.9, 4.2]}, "seebeck_mass_in_electron_masses": {"300 K": [3.0, 3.0, 3.0, 3.2], "600 K": [3.0, 3.0, 3.0, 3.0], "900 K": [2.8, 2.8, 2.8, 2.7]}, "highest_power_factor_over_relaxation_time_1e10_W_per_m_K2_s": {"300 K": 7.2, "600 K": 17, "900 K": 22}, "doping_at_that_power_factor_per_cm3": {"300 K": 4e+20, "600 K": 9e+20, "900 K": 1e+21}, "seebeck_coefficient_at_that_power_factor_microvolt_per_K": {"300 K": -137, "600 K": -157, "900 K": -180}, "gap_of_these_bands_eV": 6.3}, "ground_state": {"method": "r²SCAN", "program": "dft", "energy_above_hull_meV_per_atom": 0, "magnetic_order": "none"}, "notes_on_the_results": {"notes": ["The bands have a gap of 6.30 eV, against a gap of 6.31 eV without spin–orbit coupling.", "Within 0.3 eV of their bottom, the conduction bands have minima at Γ (one valley) and at the zone-boundary point k = (0, 0, 0.5) (one valley, 0.13 eV higher). Here k is in the reciprocal axes of the conventional cell. Valleys with a barrier of under 15 meV between them count as one.", "The highest power factor is sought among the dopings of 10¹⁷ to 10²¹ per cm³ that give the coefficient the carriers' own sign, and leave the Fermi level within 0.5 eV of the gap. At 900 K it is still rising at one of those limits."]}, "run_times": {"this_property": ["r²SCAN+SOC single point with band energies, 2 runs (20 atoms, 40 k-points): 23 s (bands at 56 k-points) and 29 s (bands at 66 k-points) on 16 vCPUs (AMD EPYC).", "BoltzTraP2, band interpolation and Boltzmann transport (20 atoms, 25 bands, 82 irreducible k-points): 6 s on 4 vCPUs (Intel Xeon).", "BoltzTraP2, band interpolation and search for valleys (20 atoms, 25 bands, 82 irreducible k-points): 2 s on 4 vCPUs (Intel Xeon).", "Together these used 14 vCPU-minutes."]}}